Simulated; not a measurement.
{"formula": "Ce2BiI2", "space_group": "R-3m", "property": "band gap", "method": {"name": "HSE06, without phonons or spin–orbit coupling", "program": "dft", "known_error": "In our tests HSE06 gave no result for about one crystal in 500."}, "notes": ["The remaining notes are on the crystal's structure and ground state.", "r²SCAN leaves the 4f electron of trivalent Ce at the Fermi level, which can make an insulator a metal. A partly filled 4f shell has several states in r²SCAN, and a calculation can end in one that is up to 0.1 eV per atom above the lowest.", "Without a U, r²SCAN+rVV10 can turn an insulating oxide or halide with moments into a metal.", "r²SCAN+rVV10 can give a metal moments that are too large, or that the real one lacks, and can choose the wrong order."], "caution": "The crystal's structure or ground state is in some doubt; see the notes after the results.", "structure": {"cell": {"a": 4.557, "c": 32.662}, "sites": [["Ce", "6c", 0, 0, 0.3895], ["Bi", "3a", 0, 0, 0], ["I", "6c", 0, 0, 0.2172]], "relaxed_in": "r²SCAN+rVV10", "starting_structure": "a calculated one from the Open Quantum Materials Database"}, "values": {"band_gap_eV": null}, "ground_state": {"method": "r²SCAN+rVV10", "program": "dft", "energy_above_hull_meV_per_atom": 0, "band_gap_eV": 0.0, "band_gap_with_spin_orbit_eV": 0.0, "magnetic_order": "antiferromagnetic", "kind_of_order_is_decided_in_this_method": false}, "notes_on_the_results": {"notes": ["HSE06 gave no result. The electrons did not reach self-consistency.", "The remaining notes are on the crystal's structure and ground state.", "The magnetic order is undecided, since the states that were compared may fill their orbitals differently.", "Against the structure on which the magnetic orders were first compared, the lowest one's relaxation strains the crystal by up to 1.0%."]}, "run_times": {"this_property": ["HSE06 single point with band energies, with its SCF unconverged, 4 runs (10 atoms, 48 k-points, bands at 10 k-points, spin-polarised): 3.2 to 14 min each on 32 vCPUs (Intel Xeon), summing to 29 min.", "PBEsol+U single point, 2 runs (10 atoms, 8 k-points, spin-polarised): 35 s to 5.7 min each on 4 vCPUs (Intel Xeon).", "PBEsol+U search for the lowest filling of the orbitals (10 atoms, 8 k-points, spin-polarised, light settings): 6.9 min on 4 vCPUs (Intel Xeon).", "Together these used 16 vCPU-hours."]}}